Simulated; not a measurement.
{"formula": "(NH4)2CrF5·6H2O", "space_group": "P-3c1", "property": "electric field gradients and quadrupole couplings", "method": {"name": "r²SCAN+U+rVV10 (U = 1 eV on Cr)", "program": "dft", "known_error": "In our tests on 74 crystals, none a known magnet or with a U, 83 quadrupole couplings lay typically 10% from the measured ones, but small ones can be far off, and in four salts with nearly degenerate d orbitals Fe's Mössbauer splittings were mostly 1.6 to 3 times too large."}, "notes": ["The gradients are for atoms at rest. Vzz is the tensor's principal value of largest size. A coupling is the size of eQVzz/h, for the isotope's tabulated quadrupole moment Q (Stone, IAEA, INDC(NDS)-0833, 2021). A site's number counts its element's sites in the structure's order.", "The gradients are those of the magnetic state, whose order, uneven filling of the orbitals or slight distortion can give a site a gradient or an asymmetry that the structure's symmetry forbids. Where it makes a site's atoms differ, the largest is given. An NQR line leaves out the hyperfine field of that order, which would split it.", "Our tests had no ²H, and no ¹⁴N in a molecule. Where water or a CH₃, NH₃ or NH₄ group turns, a measured coupling is an average, and can be far smaller.", "The remaining notes are on the crystal's structure and ground state.", "In our tests on oxides, the gap in r²SCAN with a U missed measured ones by 0.5 eV on average, and was about as often too wide as too narrow.", "r²SCAN+U+rVV10 can choose the wrong magnetic order, or give one to a crystal that really has none."], "caution": "The crystal's structure or ground state is in some doubt; see the notes after the results.", "structure": {"cell": {"a": 6.799, "c": 13.342}, "sites": [["N", "4d", "1/3", "2/3", 0.1744], ["H", "4d", "1/3", "2/3", 0.097], ["H", "12g", 0.115, 0.2564, 0.3452], ["H", "12g", 0.176, 0.4189, 0.9389], ["H", "12g", 0.2059, 0.5109, 0.2002], ["Cr", "2b", 0, 0, 0], ["O", "12g", 0.0743, 0.263, 0.9116], ["F", "4d", "1/3", "2/3", 0.47], ["F", "6f", 0.2684, 0, 0.25]], "relaxed_in": "r²SCAN+U+rVV10 (U = 1 eV on Cr)", "starting_structure": "a calculated one from the Materials Project"}, "values": {"sites": {"N": {"Vzz_1e21_V_per_m2": 0.114, "asymmetry": 0.0, "Vzz_axis": "along c (towards a neighbouring H)", "isotope": "14N", "quadrupole_coupling_size_MHz": 0.056, "highest_NQR_line_MHz": 0.042}, "H1": {"Vzz_1e21_V_per_m2": 2.69, "asymmetry": 0.0, "isotope": "2H", "quadrupole_coupling_size_MHz": 0.186, "highest_NQR_line_MHz": 0.139}, "H2": {"Vzz_1e21_V_per_m2": 2.45, "asymmetry": 0.16, "isotope": "2H", "quadrupole_coupling_size_MHz": 0.169, "highest_NQR_line_MHz": 0.134}, "H3": {"Vzz_1e21_V_per_m2": 2.65, "asymmetry": 0.14, "isotope": "2H", "quadrupole_coupling_size_MHz": 0.183, "highest_NQR_line_MHz": 0.144}, "H4": {"Vzz_1e21_V_per_m2": 2.56, "asymmetry": 0.02, "isotope": "2H", "quadrupole_coupling_size_MHz": 0.177, "highest_NQR_line_MHz": 0.133}, "Cr": {"Vzz_1e21_V_per_m2": 0.58, "asymmetry": 0.0, "isotope": "53Cr", "quadrupole_coupling_size_MHz": 2.09, "highest_NQR_line_MHz": 1.04}, "O": {"Vzz_1e21_V_per_m2": -11.6, "asymmetry": 0.55, "isotope": "17O", "quadrupole_coupling_size_MHz": 7.18, "highest_NQR_line_MHz": 2.05}, "F1": {"Vzz_1e21_V_per_m2": -2.1, "asymmetry": 0.0}, "F2": {"Vzz_1e21_V_per_m2": 4.1, "asymmetry": 0.07}}}, "ground_state": {"method": "r²SCAN+U+rVV10", "program": "dft", "energy_above_hull_meV_per_atom": 4, "magnetic_order": "ferromagnetic", "kind_of_order_is_decided_in_this_method": false}, "notes_on_the_results": {"notes": ["By Löwdin's projections, N's p orbital along the axis of Vzz holds 1.42 electrons, and the two across it 1.42 each on average. These counts move charge from anions to cations, so they compare only between sites with like neighbours, and to about 0.03 electron. In our tests an imbalance of under 0.2 electron followed the gradient poorly.", "The remaining notes are on the crystal's structure and ground state.", "The magnetic order is undecided, since the lowest states are too close to rank with confidence.", "The gap depends on the order: in r²SCAN+U+rVV10 and on the same k-points, another state, with opposed spins and no net moment, has a gap that is 0.07 eV wider."]}, "run_times": {"this_property": ["r²SCAN+U+rVV10 single point with electric field gradients (68 atoms, 108 k-points, spin-polarised): 51 s on 16 vCPUs (Intel Xeon).", "r²SCAN+U+rVV10 single point (68 atoms, 108 k-points, spin-polarised): 86 s on 16 vCPUs (Intel Xeon).", "Together these used 37 vCPU-minutes."]}}